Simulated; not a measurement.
{"formula": "Pd3B", "space_group": "Pnma", "property": "dilute substitutional solute", "of": {"solute": "Te"}, "method": {"name": "r²SCAN supercell, relaxed in a fixed cell and corrected for its strain", "program": "dft", "known_error": "In pure non-magnetic metals, plain r²SCAN missed 22 measured heats of solution by 0.13 eV on average and up to 0.5, 32 changes of volume by 0.6 Å³ and up to 3.8, with transition metals' the worst, and 18 bindings with a vacancy by 0.07 eV and up to 0.2, and all three heats at saturation were 0.3 to 0.7 eV too high; no compound was checked."}, "notes": ["One atom of Te took the place of one of Pd or B in a supercell of 64 atoms that repeats every 9.7 Å, and the atoms were relaxed in the fixed cell. Each of three unlike sites was calculated.", "An element's sites are numbered in the order in which the structure lists them."], "values": {"replaces": "Pd", "site": ["Pd", "8d", 0.1791, 0.0718, 0.6762], "heat_of_solution_from_its_element_eV": 1.11, "chemical_potential_of_the_replaced_atom_for_that_heat_from_its_element_eV": -0.23, "heat_of_solution_at_saturation_eV": 1.76, "change_of_volume_Å3_per_solute_atom": 9.5}, "structure": {"cell": {"a": 5.483, "b": 7.629, "c": 4.862}, "sites": [["Pd", "4c", 0.0387, 0.25, 0.1587], ["Pd", "8d", 0.1791, 0.0718, 0.6762], ["B", "4c", 0.3886, 0.25, 0.9349]], "relaxed_in": "r²SCAN", "starting_structure": "a measured one from the Crystallography Open Database"}, "ground_state": {"method": "r²SCAN", "program": "dft", "energy_above_hull_meV_per_atom": 0, "magnetic_order": "none"}, "notes_on_the_results": {"notes": ["Its heat of solution on Pd2 is 1.11 eV, counted from trigonal Te (space group P3_121). That is for the growth of the host that favours the solute most, with a chemical potential, counted from the element at 0 K, of −0.23 eV for Pd, in equilibrium with solid Pd₂B from the Materials Project. The heat would be 1.19 eV on B and 1.27 eV on Pd1, in the growth that favours each. So those differences needn't be site preferences. The Te prefers the site of Pd2 to that of B by 0.27 eV where the host is grown poorest in Pd, and the site of Pd2 to that of B by 0.01 eV where it is poorest in B. At saturation the heat on Pd2 is 1.76 eV, with chemical potentials, counted from the elements at 0 K, of −0.65 eV for Te and −0.23 eV for Pd, in equilibrium with solid Pd₂B from the Materials Project and solid Pd₃Te₂ from OQMD. That heat depends on how stable solid Pd₃Te₂ really is, for which only a predicted structure was used. The higher the heat at saturation, the less dissolves.", "With the Te on Pd2, relaxing moves the nearest atoms: 2 B by 0.56 Å outwards. The Te ends 0.08 Å off the site, and as nearest neighbours has 11 Pd at 2.74 to 3.04 Å and 3 B at 2.77 to 2.91 Å. By the cell's stress and the host's bulk modulus, each atom of Te would swell the crystal by 9.5 Å³, or 75% of a mean atom's volume. For the fixed cell's strain, 0.05 eV has been taken off its energy there. For a large misfit, larger cells changed the heats by up to 0.2 eV in our three tests, and may change them by more. This state has no moments, and no run started with one on the solute.", "On B the Te would change the volume by +20.9 Å³, and has 8 Pd at 2.44 to 2.68 Å. On Pd1 it would change the volume by +11.6 Å³, and has 3 B at 2.74 to 3.25 Å and 12 Pd at 2.75 to 3.02 Å.", "No site between the atoms was calculated. Each cell was relaxed again after the Te had been pushed 0.3 Å off its place, so that no symmetry could hold it. That gained no more than 0.02 eV. A lower form may still have been missed. Zero-point motion and the entropy of vibrations are left out."]}, "run_times": {"this_property": ["Choice of a supercell: 2 s on 16 vCPUs (AMD EPYC).", "r²SCAN single point, 9 runs: from 18 s (16 atoms, 768 k-points) to 7.8 min (64 atoms, 192 k-points) on 16 vCPUs (AMD EPYC), summing to 24 min.", "r²SCAN relaxation in a fixed cell, 9 runs (64 atoms, 3×3×3 k-mesh): from 77 s (5 steps) to 2.7 min (8 steps) on 16 vCPUs, summing to 19 min.", "Together these used 11 vCPU-hours.", "Its runs, timed or not, include those on the perfect crystal, but not any shared ones behind its elements' energies and its competing phases."]}}